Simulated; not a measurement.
{"fragment": "Cp", "formula": "C5H5", "abbreviations": {"Cp": "cyclopentadienyl, C5H5"}, "face": "Al₃Ta(110)", "about": "Part of a network of reactions for the thermal atomic layer deposition of Al3Ta on itself. The slab was cut from the crystal at rev-vdW-DF2's lattice (a = 3.846, c = 8.550 Å), and is 8.1 Å thick, with its lowest 57% of atoms held and Al outermost. In rev-vdW-DF2 it had the lowest surface energy of 23 endings of 9 low-index faces that aren't polar, each in its smallest cell, at chemical potentials midway between those of the film's equilibria with its two neighbouring solids. In rev-vdW-DF2's tests of this slab with Cl, CO and an adatom, a finer k-mesh than the energies' moved an energy of adsorption by up to 0.01 eV (0.7%), a wider cell (where the site was the same) by 0.01 eV (0.6%), and more held layers by 0.04 eV (2.3%), where the percentages are of those energies' mean size.", "method": "Plane-wave PAW DFT. rev-vdW-DF2 made the structures and vibrations, from starts that learned potentials proposed, and r²SCAN+rVV10, optB88-vdW and RPBE are single points on those structures. optB88-vdW is close kin to rev-vdW-DF2, so their agreement shows little, and RPBE has no dispersion, so it binds large fragments too weakly. A star marks what is adsorbed. Each fragment is alone in its cell on a clean face, where a film that grows is crowded and rough. Energies are electronic, with no zero-point energy unless they say so. The slab is Al66Ta18, with its lowest 48 atoms held, in a cell of 1.40 nm² by 25 Å, with a dipole correction. Its k-mesh is 2×2 shifted for structures and 3×3 for energies, which are extrapolated from a Gaussian smearing of 0.2 eV. Each energy had a search for lower electronic states. rev-vdW-DF2's also tested for a magnet, and the other methods have spin only where it found one. Free molecules and solids were relaxed in rev-vdW-DF2 too, in cells and meshes of their own, and each method has one cutoff for them and the slab. Atoms count as bonded within 1.22 times the sum of their covalent radii plus 0.1 Å, and hollows of different stacking aren't told apart. Wavenumbers are with the slab held still, so by the reduced mass the stretch of a bond to one of its atoms is too low, by up to about half where that atom is much the lighter.", "search": "The learned potential PET-MAD relaxed 112 starts, which were made by docking it at random sites. It then tried 96 changes to the lowest. Another learned potential relaxed 144 more starts. DFT relaxed 5 of the proposed structures.", "known_errors": ["Against 9 binding energies of H, O and small molecules on Ru, Rh and Ir, derived from measurements, the mean absolute error was 0.33 eV (29% of the mean size) in rev-vdW-DF2, 0.49 (43%) in r²SCAN+rVV10, 0.33 (29%) in optB88-vdW and 0.29 (25%) in RPBE. In rev-vdW-DF2, all of them were too strong. RPBE's error is mostly that of NH₃ and two alkanes, which it binds too weakly or not at all. In rev-vdW-DF2, 7 differences between them of over 0.2 eV (0.61 on average) were 25% off, and 100% had the right sign. So rev-vdW-DF2 missed our pass mark (0.2 eV and 25%, with differences under 50% off and 85% right in sign). Trends between faces are barely tested. No measured case had a halogen, a precursor or a large ligand, or was on Mo or a compound.", "A random 75 early fragments were searched again, about three times as hard and from another seed. In rev-vdW-DF2 that found a state over 0.1 eV lower (3% of a mean formation energy) in 6 of them, by at most 0.8 eV. The larger ones among them had had about 50 to 65 starts on PET-MAD, where later ones have 112."], "formation_energy_eV": {"reaction": "5 CH4(g) → (Cp)* + 7.5 H2(g)", "rev-vdW-DF2": 4.91, "r²SCAN+rVV10": 5.67, "optB88-vdW": 4.84, "RPBE": 6.17, "range": "1.33 eV, 25% of their mean size (0.83 eV without RPBE)", "signs": "agree"}, "in_rev-vdW-DF2": {"bonded": "C to 1 Al (×2)", "bonds_to_the_slab_Å": {"C3–Al(s)": [2.33], "C9–Al(s)": [2.27]}, "own_bonds_Å": {"C1–C3": 1.42, "C3–C5": 1.44, "C5–C7": 1.39, "C1–C9": 1.43, "C7–C9": 1.44}, "bader_charge_e": -0.76, "bader_charges_e": {"C1": -0.15, "C3": -0.33, "C5": -0.05, "C7": -0.05, "C9": -0.37}, "work_function_eV": {"clean": 4.01, "with_it": 4.04}, "largest_move_of_a_slab_atom_Å": 0.16, "wavenumbers_cm-1": "42 70 82 142 205 215 565 582 721 735 755 812 819 837 872 981 994 1037 1051 1104 1235 1334 1346 1395 1446 3095 3099 3116 3117 3133", "poses_and_their_eV_above_it_on_the_structures_mesh": [["C to 1 Al (×2)", 0.0], ["C to 1 Al (×2)", 0.26]], "structure_Å": "C1 0.00 0.00 2.30; H2 0.09 1.08 2.19; C3 1.07 -0.92 2.47; H4 2.11 -0.63 2.64; C5 0.50 -2.20 2.76; H6 1.07 -3.12 2.93; C7 -0.88 -2.09 2.74; H8 -1.59 -2.90 2.88; C9 -1.22 -0.73 2.42; H10 -2.19 -0.26 2.60; Al(s) 1.25 -0.83 0.15; Al(s) -1.48 -0.82 0.16"}, "run_times": ["a search for a fragment's poses with the learned potential PET-MAD (94 atoms): 607 s on 16 vCPUs (AMD EPYC).", "relaxations with a learned potential, and not DFT (94 atoms): 23 s on one shared H100.", "rev-vdW-DF2 relaxation of a slab, 6 runs (84 to 94 atoms): 35 to 968 s each on 16 vCPUs (AMD EPYC, Intel Xeon).", "rev-vdW-DF2 single point on a slab, with a search for lower electronic states, 3 runs (84 to 94 atoms): 18 to 249 s each on 16 vCPUs (AMD EPYC).", "r²SCAN+rVV10 single point on a slab, with a search for lower electronic states, 2 runs (84 to 94 atoms): 126 to 299 s each on 16 vCPUs (AMD EPYC, Intel Xeon).", "optB88-vdW single point on a slab, with a search for lower electronic states, 2 runs (84 to 94 atoms): 29 to 162 s each on 16 vCPUs (AMD EPYC, Intel Xeon).", "RPBE single point on a slab, with a search for lower electronic states, 2 runs (84 to 94 atoms): 28 to 40 s each on 16 vCPUs (AMD EPYC).", "rev-vdW-DF2 force constants of an adsorbate by finite differences in the DFT code, 2 runs (94 atoms): 409 to 539 s each on 16 vCPUs (AMD EPYC)."]}